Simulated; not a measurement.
{"series": "The ions of TaO(OH)ₙ, in the gas", "what_changes": "the number of OH ligands, n", "about": "These values are gathered from the members' own records, and the series may have further members that aren't given here. A pair of members is compared in the methods that have both. The methods disagree on it if two put it in opposite orders, each by more than any stated margin, and it's otherwise too close to tell if one is within that margin. Signs are counted likewise. A percentage is null where the mean size is within the margin. Agreement between methods doesn't show that they're right.", "quantities": [{"quantity": "the vertical ionisation energy, in eV", "methods_and_checks": ["Single points in PySCF, in a triple-zeta basis with diffuse functions (quadruple zeta for CCSD(T)), on ωB97X-D3(BJ) structures, with a shared spin–orbit shift and, unless the value is vertical, zero-point energy. A member may never have been made. The check that follows covers only the members that are marked as within it. On 24 measured vertical ionisation energies of transition metals' compounds (d⁰ and d¹⁰ halides and oxides, metallocenes and two carbonyls), ωB97M-V is off by a mean of 0.22 eV (2.3%), which passes the limit of 5% that was set beforehand, as do its trends."], "members": [{"member": "TaO", "ωB97M-V": 8.11, "PBE0-D3(BJ)": 7.82, "r²SCAN-D4": 7.79, "B2GP-PLYP-D3(BJ)": 7.88, "CCSD(T)": 7.99}, {"member": "TaO(OH)", "note": "In ωB97M-V, TaO(OH) is a mixture of spins (⟨S²⟩ is 0.28, against 0.00 for a pure singlet), and no energy is corrected for that.", "ωB97M-V": 7.77, "PBE0-D3(BJ)": 7.64, "r²SCAN-D4": 7.58, "B2GP-PLYP-D3(BJ)": 7.52, "CCSD(T)": 7.7}, {"member": "TaO(OH)2", "ωB97M-V": 8.29, "PBE0-D3(BJ)": 8.32, "r²SCAN-D4": 8.32, "B2GP-PLYP-D3(BJ)": 8.18, "CCSD(T)": 8.23}, {"member": "TaO(OH)3", "note": "In r²SCAN-D4, TaO(OH)3⁺ at the neutral's structure slid away from the electronic state that it started in.", "ωB97M-V": 11.55, "PBE0-D3(BJ)": 11.41, "r²SCAN-D4": 11.05, "B2GP-PLYP-D3(BJ)": 11.8, "CCSD(T)": 11.83}], "agreement": {"margin": 0.05, "all methods": {"on_each_member's_sign": {"agree": 4, "disagree": 0}, "on_each_pair's_order": {"agree": 6, "disagree": 0}}, "PBE0-D3(BJ) against ωB97M-V": {"on_each_member's_sign": {"agree": 4, "disagree": 0}, "on_each_pair's_order": {"agree": 6, "disagree": 0}, "mean_difference": -0.132, "mean_absolute_difference_as_percent_of_the_mean_size": 1.7, "mean_absolute_difference_in_changes_between_members_as_percent_of_their_mean_size": 8.4}, "r²SCAN-D4 against ωB97M-V": {"on_each_member's_sign": {"agree": 4, "disagree": 0}, "on_each_pair's_order": {"agree": 6, "disagree": 0}, "mean_difference": -0.245, "mean_absolute_difference_as_percent_of_the_mean_size": 2.9, "mean_absolute_difference_in_changes_between_members_as_percent_of_their_mean_size": 14.9}, "B2GP-PLYP-D3(BJ) against ωB97M-V": {"on_each_member's_sign": {"agree": 4, "disagree": 0}, "on_each_pair's_order": {"agree": 6, "disagree": 0}, "mean_difference": -0.085, "mean_absolute_difference_as_percent_of_the_mean_size": 2.4, "mean_absolute_difference_in_changes_between_members_as_percent_of_their_mean_size": 14.1}, "CCSD(T) against ωB97M-V": {"on_each_member's_sign": {"agree": 4, "disagree": 0}, "on_each_pair's_order": {"agree": 6, "disagree": 0}, "mean_difference": 0.0075, "mean_absolute_difference_as_percent_of_the_mean_size": 1.5, "mean_absolute_difference_in_changes_between_members_as_percent_of_their_mean_size": 10.5}}}, {"quantity": "the adiabatic ionisation energy, in eV", "methods_and_checks": ["Single points in PySCF, in a triple-zeta basis with diffuse functions (quadruple zeta for CCSD(T)), on ωB97X-D3(BJ) structures, with a shared spin–orbit shift and, unless the value is vertical, zero-point energy. A member may never have been made. Each ion has the lowest form that any start reached. Other isomers weren't searched for, and may lie lower. The check that follows covers only the members that are marked as within it. On 23 measured adiabatic ionisation energies of transition metals' compounds (small oxides, carbonyls, Cp compounds and three monofluorides), ωB97M-V is off by a mean of 0.22 eV (2.9%), which passes the limit of 5% that was set beforehand, as do its trends."], "members": [{"member": "TaO", "ωB97M-V": 8.08, "PBE0-D3(BJ)": 7.8, "r²SCAN-D4": 7.77, "B2GP-PLYP-D3(BJ)": 7.89, "CCSD(T)": 8.0}, {"member": "TaO(OH)", "note": "In ωB97M-V, TaO(OH) is a mixture of spins (⟨S²⟩ is 0.28, against 0.00 for a pure singlet), and no energy is corrected for that.", "ωB97M-V": 7.65, "PBE0-D3(BJ)": 7.51, "r²SCAN-D4": 7.46, "B2GP-PLYP-D3(BJ)": 7.43, "CCSD(T)": 7.63}, {"member": "TaO(OH)2", "ωB97M-V": 7.79, "PBE0-D3(BJ)": 7.75, "r²SCAN-D4": 7.73, "B2GP-PLYP-D3(BJ)": 7.69, "CCSD(T)": 7.78}, {"member": "TaO(OH)3", "ωB97M-V": 10.04, "PBE0-D3(BJ)": 9.96, "r²SCAN-D4": 9.96, "B2GP-PLYP-D3(BJ)": 10.25, "CCSD(T)": 10.3}], "agreement": {"margin": 0.05, "all methods": {"on_each_member's_sign": {"agree": 4, "disagree": 0}, "on_each_pair's_order": {"agree": 5, "disagree": 0, "too_close_to_tell": 1}}, "PBE0-D3(BJ) against ωB97M-V": {"on_each_member's_sign": {"agree": 4, "disagree": 0}, "on_each_pair's_order": {"agree": 5, "disagree": 0, "too_close_to_tell": 1}, "mean_difference": -0.135, "mean_absolute_difference_as_percent_of_the_mean_size": 1.6, "mean_absolute_difference_in_changes_between_members_as_percent_of_their_mean_size": 10.5}, "r²SCAN-D4 against ωB97M-V": {"on_each_member's_sign": {"agree": 4, "disagree": 0}, "on_each_pair's_order": {"agree": 5, "disagree": 0, "too_close_to_tell": 1}, "mean_difference": -0.16, "mean_absolute_difference_as_percent_of_the_mean_size": 1.9, "mean_absolute_difference_in_changes_between_members_as_percent_of_their_mean_size": 11.5}, "B2GP-PLYP-D3(BJ) against ωB97M-V": {"on_each_member's_sign": {"agree": 4, "disagree": 0}, "on_each_pair's_order": {"agree": 6, "disagree": 0}, "mean_difference": -0.075, "mean_absolute_difference_as_percent_of_the_mean_size": 2.1, "mean_absolute_difference_in_changes_between_members_as_percent_of_their_mean_size": 18.5}, "CCSD(T) against ωB97M-V": {"on_each_member's_sign": {"agree": 4, "disagree": 0}, "on_each_pair's_order": {"agree": 6, "disagree": 0}, "mean_difference": 0.0375, "mean_absolute_difference_as_percent_of_the_mean_size": 1.1, "mean_absolute_difference_in_changes_between_members_as_percent_of_their_mean_size": 13.8}}}, {"quantity": "the adiabatic electron affinity, in eV"}, {"quantity": "the peak of the total cross section for ionisation by electrons, in Å²", "methods_and_checks": ["The binary-encounter-Bethe (BEB) model, on PySCF's Hartree–Fock orbitals with its threshold moved to DFT's ionisation energy, or on G₀W₀'s levels from ωB97X-D3(BJ). Both have core potentials beyond Ne. On 1 measured peak cross section of a transition metal's compound, BEB on Hartree–Fock's levels is off by 0.30 Å² (2.0%), but that is too few to judge."], "members": [{"member": "TaO", "BEB on Hartree–Fock's levels": 6.6, "BEB on G₀W₀'s levels": 7.53}, {"member": "TaO(OH)", "note": "In ωB97M-V, TaO(OH) is a mixture of spins (⟨S²⟩ is 0.28, against 0.00 for a pure singlet), and no energy is corrected for that.", "BEB on Hartree–Fock's levels": 7.95, "BEB on G₀W₀'s levels": 8.99}, {"member": "TaO(OH)2", "BEB on Hartree–Fock's levels": 8.91, "BEB on G₀W₀'s levels": 10.5}, {"member": "TaO(OH)3", "BEB on Hartree–Fock's levels": 10.3, "BEB on G₀W₀'s levels": 12.0}], "agreement": {"BEB on G₀W₀'s levels against BEB on Hartree–Fock's levels": {"on_each_member's_sign": {"agree": 4, "disagree": 0}, "on_each_pair's_order": {"agree": 6, "disagree": 0}, "mean_difference": 1.31, "mean_absolute_difference_as_percent_of_the_mean_size": 15.6, "mean_absolute_difference_in_changes_between_members_as_percent_of_their_mean_size": 23.7}}}, {"quantity": "the mean static electronic polarisability, in Å³", "methods_and_checks": ["ωB97M-V without its VV10 term, in PySCF, with all electrons in x2c-TZVPPall and diffuse functions. The polarisability is the electronic part alone, from the dipole in small static fields. The check that follows covers only the members that are marked as within it. On 16 measured polarisabilities (of hydrides, halides, three metallocenes and OsO4), ωB97M-V is off by a mean of 0.31 Å³ (3.6%), which passes the limit of 6% that was set beforehand, as do its trends."], "members": [{"member": "TaO", "ωB97M-V": 10.7}, {"member": "TaO(OH)", "note": "In ωB97M-V, TaO(OH) is a mixture of spins (⟨S²⟩ is 0.28, against 0.00 for a pure singlet), and no energy is corrected for that.", "ωB97M-V": 10.2}, {"member": "TaO(OH)2", "ωB97M-V": 8.01}, {"member": "TaO(OH)3", "ωB97M-V": 7.92}]}]}